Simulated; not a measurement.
{"formula": "PtScTaO6", "space_group": "P4_2nm", "property": "band gap under pressure", "method": {"name": "r²SCAN, from cells of slightly less and more volume with the shape and atoms relaxed, at 0 K", "program": "dft", "known_error": "In our tests of r²SCAN on nine mostly stiff crystals without moments, the gap's dE/d ln V was on average 1.0 eV from the measured one and its dE/dP 7 meV per GPa, though a soft crystal's error per GPa can be many times that."}, "notes": ["The slopes leave out spin–orbit coupling, which can change them.", "The remaining notes are on the crystal's structure and ground state.", "In our tests on compounds of Rh, Ir, Pd, Pt or Au with oxygen or a halogen, the gap in r²SCAN was typically 30 to 50% narrower than HSE06's, which may itself be too wide."], "values": {"gap_slope_with_pressure_meV_per_GPa": 6.2, "gap_slope_with_log_volume_eV": -1.4, "least_direct_gap_slope_with_log_volume_eV": -1.98, "hydrostatic_bulk_modulus_GPa": 225}, "structure": {"cell": {"a": 4.707, "c": 9.396}, "sites": [["Pt", "2a", 0, 0, 0], ["Sc", "2a", 0, 0, 0.3295], ["Ta", "2a", 0, 0, 0.6619], ["O", "4c", 0.1857, 0.1857, 0.8305], ["O", "4c", 0.1994, 0.1994, 0.1618], ["O", "4c", 0.1997, 0.1997, 0.5096]], "relaxed_in": "r²SCAN", "starting_structure": "a calculated one from the Alexandria database"}, "ground_state": {"method": "r²SCAN", "program": "dft", "energy_above_hull_meV_per_atom": 53, "band_gap_eV": 1.45, "band_gap_with_spin_orbit_eV": 1.48, "magnetic_order": "none"}, "notes_on_the_results": {"notes": ["With 2% less and more volume (steps of 0.02 in ln V), and the shape and atoms relaxed, the pressure changes by +4.72 and −4.29 GPa, which is a bulk modulus of 225 GPa. Each 1% of volume changes a by 0.40% and c by 0.19%.", "The r²SCAN gap changes by +28 meV when squeezed and by −28 meV when stretched, so dE/d ln V is −1.40 eV and dE/dP is 6.2 meV per GPa.", "The least direct gap changes by +39 meV when squeezed and by −40 meV when stretched, so its dE/d ln V is −1.98 eV and its dE/dP is 8.8 meV per GPa."]}, "run_times": {"this_property": ["r²SCAN relaxation in a fixed cell, 5 runs (18 atoms, 192 k-points): from 14 s (2 steps) to 19 s (5 steps) on 16 vCPUs (AMD EPYC), summing to 81 s.", "r²SCAN single point with band energies, 3 runs (18 atoms, 75 k-points, bands at 30 k-points): 16 to 18 s each on 4 vCPUs (AMD EPYC), summing to 51 s.", "Together these used 25 vCPU-minutes."]}}